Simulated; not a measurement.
{"material": "amorphous Ti₀.₈Sc₀.₂O₁.₆₃N₀.₁₈ on Si₃Ge", "family": "amorphous insulators on silicon, germanium and other cubic channels", "design": {"channel": "Si3Ge", "host": "Ti", "guest": "Sc", "share": 0.2, "nitrogen": 0.1}, "what": "one periodic stack of amorphous Ti₀.₈Sc₀.₂O₁.₆₃N₀.₁₈ and Si₃Ge(001), with two interfaces", "formula": "Sc9Ti35Ge24N9O86Si64", "method": "A stack is periodic, with two abrupt interfaces on Si₃Ge(001), and has no native oxide, interlayer, hydrogen or fixed charge. The insulator has just enough extra anions to take the electrons of the faces' cut bonds. The channel is an unstrained, ordered cell of eight atoms, and not a random alloy. The insulator was melted and quenched between the faces by the learned potential PET-MAD, with every mass set to 25 u, under restraints that keep the channel whole, its back bonds free of anions, the anions apart and the film unpolarised. Then r²SCAN relaxed it for up to about eight steps at one k-point, with the channel's inner planes held, and lined up the two sides by the potentials at their atoms. The insulator's edges are medians over 6 cells of the glass alone, which PET-MAD quenched and r²SCAN relaxed. They are from PBE0 with 1/ε∞ of exact exchange, in one snapshot of PET-MAD's zero-point and 300 K vibrations. The channel's edges are HSE06's at r²SCAN's lattice, with the valence edge raised as spin–orbit coupling raises r²SCAN's. The code is our DFT code, but for the channel's lattice and spin–orbit shift and the glass's ε∞, which are VASP's.", "check_against_measurements": {"summary": "This method failed its check, against internal photoemission from one group on 12 channels and photoemission from seven groups on silicon. Between channels, a change in the insulator's conduction edge over the channel's valence edge was 0.68 eV off (root mean square), where 0.5 was allowed and predicting no change gives 0.70. A change of insulator was 0.69 eV off for electrons, against 0.64, and 0.87 for holes, against 0.92. Without silica, both were about twice as far off as predicting no change. Against internal photoemission, the conduction edges of insulators other than silica lay 0.5 eV too low on silicon, on average, and 0.5 eV too high on germanium. Barriers for holes were 0.7 eV too high on average, and Al₂O₃'s and HfO₂'s on silicon 0.9 to 2.3 eV too high. Nine of the alloy channels weren't compared, SiGe among them. The channel's gap, which the barrier for electrons subtracts, is unchecked, as are the density, the permittivity and the bonds.", "properties": {}}, "caveats": ["The potential feels no long-range field, and it sets where the ions near the interface end up, and so the interface's dipole. Melting eight pairs again in r²SCAN moved their mean barriers by up to 0.7 eV, and the standard errors leave that out.", "A stack has a gap if r²SCAN gives it over 0.3 eV at its one k-point. The others are averaged in, and the mean is unsound if they are the majority.", "By our own rule, a cell is partly crystallised if its cations' strongest Bragg peak is over half a perfect crystal's. Glassy ones have 0.15 to 0.4 of it, and some lie between.", "The hybrid's gaps of these glasses can miss those of real films by about 2 eV either way. Silica's is 9.9 eV against a measured 8.9 (Afanas'ev and Stesmans, 2000)."], "against_photoemission": "This very pair wasn't compared. In the check's TiO₂ on Si, the barrier for holes is 1.13 eV above one group's measured value. Nitrogen moves the valence edge, and this design may miss by another amount.", "this_stack": {"electron_barrier_ev": null, "hole_barrier_ev": null, "r2scan_gap_at_one_k_point_ev": 0.183}, "mean_of_all_stacks": {"electron_barrier_ev": null, "hole_barrier_ev": null, "percent_with_a_gap": 30.0}, "partly_crystallised": false, "strongest_bragg_peak_of_the_cations": 0.342, "mean_atom_of_the_channel_faces": {"bonds_to_insulator_anions": 2.062, "bonds_to_insulator_cations": 0.062, "bonds_along_the_face": 0.0, "share_with_under_four_bonds": 0.0}, "largest_force_left_ev_angstrom": 0.203, "quench_ps": 14.1, "structure_from_learned_potential": {"lattice_angstrom": [[10.99, 0.0, 0.0], [0.0, 10.99, 0.0], [0.0, 0.0, 31.251]], "sites_fractional": [["Si", 0.9657, 0.001, 0.4429], ["Si", 0.2478, 0.2773, 0.4422], ["Si", 0.9948, 0.5147, 0.4485], ["Si", 0.2171, 0.7064, 0.4469], ["Si", 0.5055, 0.9992, 0.4378], ["Si", 0.7099, 0.2114, 0.445], ["Si", 0.4631, 0.4871, 0.4463], ["Si", 0.7772, 0.7819, 0.4423], ["Ge", 0.1084, 0.3815, 0.3951], ["Si", 0.3625, 0.1247, 0.4009], ["Ge", 0.1139, 0.8686, 0.4039], ["Si", 0.3676, 0.6246, 0.3985], ["Ge", 0.6129, 0.3734, 0.4039], ["Si", 0.8608, 0.1281, 0.3958], ["Ge", 0.6234, 0.8663, 0.3956], ["Si", 0.8769, 0.6305, 0.3984], ["Si", 0.9941, 0.2468, 0.3522], ["Ge", 0.2433, 0.9953, 0.3552], ["Si", 0.9984, 0.7499, 0.3527], ["Ge", 0.2473, 0.4985, 0.3517], ["Si", 0.4937, 0.2471, 0.3548], ["Ge", 0.746, 0.9976, 0.3505], ["Si", 0.495, 0.7435, 0.3528], ["Ge", 0.7469, 0.4984, 0.3559], ["Si", 0.1236, 0.1264, 0.3077], ["Si", 0.3764, 0.3736, 0.3077], ["Si", 0.1236, 0.6264, 0.3077], ["Si", 0.3764, 0.8736, 0.3077], ["Si", 0.6236, 0.1264, 0.3077], ["Si", 0.8764, 0.3736, 0.3077], ["Si", 0.6236, 0.6264, 0.3077], ["Si", 0.8764, 0.8736, 0.3077], ["Si", 0.9986, 0.0014, 0.2647], ["Si", 0.2514, 0.2486, 0.2647], ["Si", 0.9986, 0.5014, 0.2647], ["Si", 0.2514, 0.7486, 0.2647], ["Si", 0.4986, 0.0014, 0.2647], ["Si", 0.7514, 0.2486, 0.2647], ["Si", 0.4986, 0.5014, 0.2647], ["Si", 0.7514, 0.7486, 0.2647], ["Ge", 0.1236, 0.3736, 0.2208], ["Si", 0.3764, 0.1264, 0.2208], ["Ge", 0.1236, 0.8736, 0.2208], ["Si", 0.3764, 0.6264, 0.2208], ["Ge", 0.6236, 0.3736, 0.2208], ["Si", 0.8764, 0.1264, 0.2208], ["Ge", 0.6236, 0.8736, 0.2208], ["Si", 0.8764, 0.6264, 0.2208], ["Si", 0.9986, 0.2486, 0.1758], ["Ge", 0.2514, 0.0014, 0.1758], ["Si", 0.9986, 0.7486, 0.1758], ["Ge", 0.2514, 0.5014, 0.1758], ["Si", 0.4986, 0.2486, 0.1758], ["Ge", 0.7514, 0.0014, 0.1758], ["Si", 0.4986, 0.7486, 0.1758], ["Ge", 0.7514, 0.5014, 0.1758], ["Si", 0.1236, 0.1264, 0.1319], ["Si", 0.3764, 0.3736, 0.1319], ["Si", 0.1236, 0.6264, 0.1319], ["Si", 0.3764, 0.8736, 0.1319], ["Si", 0.6236, 0.1264, 0.1319], ["Si", 0.8764, 0.3736, 0.1319], ["Si", 0.6236, 0.6264, 0.1319], ["Si", 0.8764, 0.8736, 0.1319], ["Si", 0.9928, 0.0049, 0.089], ["Si", 0.2483, 0.2527, 0.0904], ["Si", 0.9977, 0.5032, 0.0862], ["Si", 0.2478, 0.7486, 0.0897], ["Si", 0.5061, 0.9993, 0.0877], ["Si", 0.7538, 0.2464, 0.0856], ["Si", 0.5027, 0.5001, 0.0883], ["Si", 0.7486, 0.7508, 0.0857], ["Ge", 0.1193, 0.3648, 0.0424], ["Si", 0.3817, 0.1357, 0.0501], ["Ge", 0.1108, 0.8689, 0.0488], ["Si", 0.3799, 0.6317, 0.0469], ["Ge", 0.6221, 0.37, 0.0425], ["Si", 0.882, 0.1246, 0.0383], ["Ge", 0.6222, 0.8739, 0.0371], ["Si", 0.8811, 0.635, 0.0412], ["Si", 0.0434, 0.2078, 0.9946], ["Ge", 0.255, 0.9967, 0.0139], ["Si", 0.9885, 0.7757, 0.9942], ["Ge", 0.2709, 0.4863, 0.0045], ["Si", 0.4778, 0.2603, 0.9984], ["Ge", 0.7777, 0.9802, 0.9893], ["Si", 0.455, 0.7784, 0.9981], ["Ge", 0.7682, 0.4863, 0.0001], ["Ti", 0.2374, 0.3756, 0.7517], ["O", 0.8694, 0.7528, 0.6654], ["O", 0.2435, 0.5308, 0.95], ["O", 0.539, 0.081, 0.5481], ["O", 0.9119, 0.9428, 0.8285], ["Ti", 0.1968, 0.4424, 0.509], ["O", 0.1162, 0.6616, 0.8307], ["O", 0.8787, 0.8516, 0.7456], ["Sc", 0.6446, 0.6407, 0.531], ["O", 0.513, 0.2102, 0.7773], ["Sc", 0.6615, 0.2129, 0.8158], ["O", 0.0264, 0.2386, 0.9437], ["Ti", 0.5848, 0.0912, 0.9147], ["O", 0.49, 0.4423, 0.9013], ["O", 0.157, 0.916, 0.6014], ["O", 0.0374, 0.041, 0.8881], ["O", 0.8558, 0.0708, 0.722], ["O", 0.5822, 0.565, 0.7679], ["O", 0.3656, 0.2922, 0.7188], ["N", 0.9421, 0.3816, 0.4736], ["Ti", 0.1627, 0.9564, 0.6624], ["Ti", 0.241, 0.7627, 0.8273], ["Sc", 0.9658, 0.765, 0.8187], ["Ti", 0.6511, 0.4861, 0.9031], ["O", 0.2326, 0.4784, 0.8707], ["O", 0.7693, 0.3855, 0.6303], ["O", 0.1562, 0.1063, 0.9815], ["O", 0.2469, 0.7682, 0.4926], ["O", 0.0529, 0.8935, 0.5316], ["O", 0.3514, 0.7085, 0.7892], ["O", 0.9796, 0.5092, 0.9108], ["N", 0.5313, 0.1753, 0.9585], ["O", 0.5471, 0.8128, 0.753], ["O", 0.6901, 0.5483, 0.9545], ["N", 0.4969, 0.5469, 0.4946], ["Ti", 0.2804, 0.2506, 0.6645], ["N", 0.3488, 0.8877, 0.9848], ["O", 0.232, 0.5967, 0.6392], ["Ti", 0.7145, 0.547, 0.8028], ["O", 0.5078, 0.0503, 0.7131], ["Ti", 0.0051, 0.2544, 0.5062], ["O", 0.5527, 0.3314, 0.5706], ["O", 0.1389, 0.8928, 0.8113], ["O", 0.7233, 0.9396, 0.6564], ["O", 0.9834, 0.9647, 0.648], ["O", 0.8283, 0.6171, 0.5663], ["Sc", 0.9007, 0.9223, 0.9026], ["O", 0.5279, 0.1735, 0.8605], ["N", 0.1743, 0.2714, 0.4915], ["O", 0.8542, 0.6331, 0.7887], ["O", 0.7299, 0.22, 0.4972], ["Ti", 0.2263, 0.6544, 0.6927], ["O", 0.1072, 0.682, 0.5623], ["O", 0.6771, 0.5879, 0.8572], ["O", 0.4663, 0.2286, 0.6524], ["O", 0.0306, 0.1381, 0.7823], ["O", 0.2785, 0.5221, 0.7342], ["Ti", 0.513, 0.2116, 0.7146], ["O", 0.2764, 0.7658, 0.8851], ["O", 0.9402, 0.603, 0.4907], ["O", 0.7307, 0.7389, 0.4889], ["N", 0.2941, 0.467, 0.5546], ["Ti", 0.4561, 0.4713, 0.546], ["O", 0.3504, 0.3856, 0.4575], ["O", 0.7198, 0.1735, 0.5995], ["O", 0.7123, 0.4735, 0.5171], ["O", 0.4757, 0.9253, 0.482], ["O", 0.8769, 0.8871, 0.4595], ["Ti", 0.5257, 0.9727, 0.765], ["Ti", 0.5953, 0.3216, 0.6327], ["Sc", 0.9051, 0.6706, 0.7236], ["O", 0.5283, 0.4593, 0.6493], ["Sc", 0.1037, 0.6395, 0.9041], ["O", 0.3142, 0.3106, 0.8048], ["N", 0.8979, 0.8792, 0.9693], ["O", 0.0776, 0.6497, 0.7167], ["Ti", 0.8668, 0.4738, 0.5261], ["O", 0.1055, 0.3893, 0.7927], ["N", 0.6683, 0.0178, 0.7906], ["Ti", 0.1713, 0.1246, 0.9132], ["Ti", 0.0762, 0.0392, 0.827], ["O", 0.0982, 0.0319, 0.7119], ["O", 0.2107, 0.1393, 0.8452], ["O", 0.9297, 0.2383, 0.6632], ["O", 0.7477, 0.385, 0.8053], ["O", 0.8658, 0.8599, 0.5808], ["O", 0.9051, 0.3084, 0.7399], ["O", 0.9792, 0.1278, 0.5789], ["O", 0.8713, 0.3797, 0.9769], ["Ti", 0.3941, 0.1633, 0.8219], ["Ti", 0.0011, 0.9649, 0.5854], ["O", 0.1461, 0.571, 0.4617], ["O", 0.5046, 0.6014, 0.5781], ["Ti", 0.1756, 0.339, 0.845], ["Sc", 0.8361, 0.5721, 0.6327], ["Ti", 0.5098, 0.6211, 0.6393], ["O", 0.6195, 0.8282, 0.5659], ["O", 0.3615, 0.8611, 0.5624], ["Ti", 0.9202, 0.3658, 0.9187], ["O", 0.8828, 0.3202, 0.5545], ["Sc", 0.9293, 0.3103, 0.8039], ["Ti", 0.013, 0.1663, 0.7189], ["O", 0.5045, 0.9485, 0.9057], ["O", 0.0008, 0.5003, 0.6241], ["Ti", 0.3321, 0.4221, 0.9157], ["O", 0.3919, 0.0107, 0.8015], ["O", 0.6052, 0.1059, 0.4467], ["N", 0.6605, 0.6794, 0.6383], ["O", 0.2628, 0.2731, 0.905], ["Ti", 0.6432, 0.2029, 0.5473], ["O", 0.7587, 0.3587, 0.8969], ["O", 0.0682, 0.4376, 0.5444], ["O", 0.2302, 0.8249, 0.6851], ["O", 0.0802, 0.712, 0.9615], ["O", 0.473, 0.7311, 0.9491], ["Ti", 0.7248, 0.8233, 0.6154], ["Ti", 0.3762, 0.8605, 0.9236], ["O", 0.2703, 0.0053, 0.9168], ["Ti", 0.4671, 0.6716, 0.7491], ["O", 0.3792, 0.3685, 0.9812], ["Ti", 0.1968, 0.811, 0.5486], ["Ti", 0.8637, 0.92, 0.6877], ["O", 0.6601, 0.2849, 0.6959], ["Ti", 0.8287, 0.0162, 0.7801], ["O", 0.2102, 0.3478, 0.6267], ["O", 0.7445, 0.0295, 0.9318], ["O", 0.2538, 0.0956, 0.6532], ["O", 0.9841, 0.101, 0.4813], ["Ti", 0.1488, 0.4916, 0.6015], ["Ti", 0.8744, 0.2396, 0.6056], ["Sc", 0.9359, 0.7422, 0.5331], ["O", 0.0173, 0.3065, 0.8633], ["O", 0.9596, 0.7634, 0.8821], ["O", 0.4243, 0.6696, 0.6909], ["O", 0.1476, 0.2807, 0.7103], ["O", 0.8285, 0.5156, 0.6979], ["Ti", 0.4961, 0.9192, 0.5402], ["O", 0.8304, 0.1625, 0.8166], ["Ti", 0.8196, 0.3507, 0.6928]]}, "structure_after_r2scan": {"lattice_angstrom": [[10.99, 0.0, 0.0], [0.0, 10.99, 0.0], [0.0, 0.0, 31.251]], "sites_fractional": [["Si", 0.9625, 0.9841, 0.4386], ["Si", 0.2502, 0.2774, 0.4406], ["Si", 0.9966, 0.5262, 0.4482], ["Si", 0.2248, 0.7145, 0.446], ["Si", 0.5158, 0.0079, 0.4344], ["Si", 0.7283, 0.2088, 0.4396], ["Si", 0.4683, 0.4789, 0.4453], ["Si", 0.7664, 0.7748, 0.4407], ["Ge", 0.1102, 0.3858, 0.3955], ["Si", 0.3649, 0.1264, 0.4005], ["Ge", 0.1147, 0.8631, 0.4024], ["Si", 0.3742, 0.6253, 0.3998], ["Ge", 0.6188, 0.3706, 0.4026], ["Si", 0.872, 0.1227, 0.3921], ["Ge", 0.6222, 0.866, 0.3934], ["Si", 0.8747, 0.6316, 0.3983], ["Si", 0.9989, 0.2501, 0.351], ["Ge", 0.2446, 0.9959, 0.355], ["Si", 0.9973, 0.7476, 0.3518], ["Ge", 0.2511, 0.5012, 0.3517], ["Si", 0.4954, 0.2473, 0.3539], ["Ge", 0.7466, 0.9972, 0.3491], ["Si", 0.4944, 0.7435, 0.3517], ["Ge", 0.748, 0.4992, 0.3548], ["Si", 0.1236, 0.1264, 0.3077], ["Si", 0.3764, 0.3736, 0.3077], ["Si", 0.1236, 0.6264, 0.3077], ["Si", 0.3764, 0.8736, 0.3077], ["Si", 0.6236, 0.1264, 0.3077], ["Si", 0.8764, 0.3736, 0.3077], ["Si", 0.6236, 0.6264, 0.3077], ["Si", 0.8764, 0.8736, 0.3077], ["Si", 0.9986, 0.0014, 0.2647], ["Si", 0.2514, 0.2486, 0.2647], ["Si", 0.9986, 0.5014, 0.2647], ["Si", 0.2514, 0.7486, 0.2647], ["Si", 0.4986, 0.0014, 0.2647], ["Si", 0.7514, 0.2486, 0.2647], ["Si", 0.4986, 0.5014, 0.2647], ["Si", 0.7514, 0.7486, 0.2647], ["Ge", 0.1236, 0.3736, 0.2208], ["Si", 0.3764, 0.1264, 0.2208], ["Ge", 0.1236, 0.8736, 0.2208], ["Si", 0.3764, 0.6264, 0.2208], ["Ge", 0.6236, 0.3736, 0.2208], ["Si", 0.8764, 0.1264, 0.2208], ["Ge", 0.6236, 0.8736, 0.2208], ["Si", 0.8764, 0.6264, 0.2208], ["Si", 0.9986, 0.2486, 0.1758], ["Ge", 0.2514, 0.0014, 0.1758], ["Si", 0.9986, 0.7486, 0.1758], ["Ge", 0.2514, 0.5014, 0.1758], ["Si", 0.4986, 0.2486, 0.1758], ["Ge", 0.7514, 0.0014, 0.1758], ["Si", 0.4986, 0.7486, 0.1758], ["Ge", 0.7514, 0.5014, 0.1758], ["Si", 0.1236, 0.1264, 0.1319], ["Si", 0.3764, 0.3736, 0.1319], ["Si", 0.1236, 0.6264, 0.1319], ["Si", 0.3764, 0.8736, 0.1319], ["Si", 0.6236, 0.1264, 0.1319], ["Si", 0.8764, 0.3736, 0.1319], ["Si", 0.6236, 0.6264, 0.1319], ["Si", 0.8764, 0.8736, 0.1319], ["Si", 0.9958, 0.0025, 0.0892], ["Si", 0.2505, 0.2517, 0.0902], ["Si", 0.9998, 0.5012, 0.0864], ["Si", 0.2504, 0.7468, 0.0901], ["Si", 0.5083, 0.9988, 0.0877], ["Si", 0.7555, 0.2459, 0.0858], ["Si", 0.5049, 0.4985, 0.0884], ["Si", 0.7507, 0.7499, 0.086], ["Ge", 0.1247, 0.3672, 0.0418], ["Si", 0.3858, 0.1365, 0.0496], ["Ge", 0.1164, 0.8685, 0.0486], ["Si", 0.3842, 0.632, 0.0467], ["Ge", 0.6259, 0.3701, 0.0419], ["Si", 0.8864, 0.1245, 0.0386], ["Ge", 0.6279, 0.8746, 0.0371], ["Si", 0.8853, 0.6359, 0.0416], ["Si", 0.0483, 0.2089, 0.996], ["Ge", 0.2621, 0.9953, 0.0147], ["Si", 0.9955, 0.7728, 0.9952], ["Ge", 0.2764, 0.4882, 0.0045], ["Si", 0.4825, 0.2605, 0.9983], ["Ge", 0.7876, 0.9791, 0.9901], ["Si", 0.4625, 0.7788, 0.9991], ["Ge", 0.774, 0.4884, 0.0009], ["Ti", 0.2562, 0.3769, 0.7521], ["O", 0.8768, 0.7424, 0.6767], ["O", 0.2525, 0.5328, 0.9496], ["O", 0.5498, 0.1358, 0.5328], ["O", 0.9301, 0.9473, 0.8315], ["Ti", 0.1864, 0.4435, 0.5065], ["O", 0.1353, 0.6629, 0.829], ["O", 0.9093, 0.8472, 0.752], ["Sc", 0.6667, 0.6093, 0.5284], ["O", 0.5322, 0.2089, 0.7753], ["Sc", 0.6802, 0.2144, 0.8149], ["O", 0.035, 0.2413, 0.9448], ["Ti", 0.5974, 0.0936, 0.9149], ["O", 0.5013, 0.4401, 0.9007], ["O", 0.1781, 0.9301, 0.5998], ["O", 0.0549, 0.0426, 0.8904], ["O", 0.8873, 0.0637, 0.7236], ["O", 0.6155, 0.5802, 0.7683], ["O", 0.3828, 0.2972, 0.7178], ["N", 0.9649, 0.3869, 0.4743], ["Ti", 0.1939, 0.9609, 0.6619], ["Ti", 0.2603, 0.7623, 0.8275], ["Sc", 0.9853, 0.7705, 0.82], ["Ti", 0.6624, 0.4843, 0.9038], ["O", 0.2477, 0.4781, 0.8707], ["O", 0.8028, 0.3868, 0.6287], ["O", 0.1611, 0.1061, 0.9823], ["O", 0.2632, 0.7812, 0.4902], ["O", 0.0591, 0.8578, 0.5369], ["O", 0.373, 0.7165, 0.7875], ["O", 0.9913, 0.5101, 0.909], ["N", 0.539, 0.1791, 0.9575], ["O", 0.5721, 0.8307, 0.7509], ["O", 0.6974, 0.5492, 0.9545], ["N", 0.5158, 0.5171, 0.4952], ["Ti", 0.2931, 0.2643, 0.6637], ["N", 0.3569, 0.8877, 0.9852], ["O", 0.2829, 0.5988, 0.6409], ["Ti", 0.7388, 0.5484, 0.8054], ["O", 0.5275, 0.0599, 0.7091], ["Ti", 0.0087, 0.2327, 0.4979], ["O", 0.5531, 0.3508, 0.5733], ["O", 0.1595, 0.8956, 0.814], ["O", 0.7599, 0.9486, 0.6571], ["O", 0.0174, 0.9302, 0.6533], ["O", 0.8341, 0.5883, 0.5649], ["Sc", 0.9152, 0.9236, 0.9046], ["O", 0.5461, 0.1753, 0.8595], ["N", 0.1743, 0.2685, 0.4903], ["O", 0.8829, 0.6258, 0.7924], ["O", 0.77, 0.2129, 0.4906], ["Ti", 0.2612, 0.6612, 0.6937], ["O", 0.1895, 0.6848, 0.5685], ["O", 0.6934, 0.5874, 0.8588], ["O", 0.4847, 0.2478, 0.6509], ["O", 0.0508, 0.1344, 0.7829], ["O", 0.2944, 0.5226, 0.734], ["Ti", 0.5326, 0.2206, 0.7121], ["O", 0.2915, 0.7669, 0.8851], ["O", 0.9327, 0.6014, 0.4926], ["O", 0.7017, 0.7205, 0.483], ["N", 0.2894, 0.4599, 0.5505], ["Ti", 0.4543, 0.4762, 0.5478], ["O", 0.3455, 0.3902, 0.456], ["O", 0.7244, 0.2021, 0.5918], ["O", 0.728, 0.4217, 0.5244], ["O", 0.4932, 0.938, 0.4799], ["O", 0.8594, 0.8862, 0.4552], ["Ti", 0.5453, 0.9905, 0.7626], ["Ti", 0.6174, 0.3287, 0.6292], ["Sc", 0.9376, 0.6592, 0.7283], ["O", 0.5723, 0.4776, 0.6478], ["Sc", 0.1169, 0.6401, 0.9057], ["O", 0.3343, 0.3123, 0.8048], ["N", 0.9075, 0.8778, 0.9697], ["O", 0.109, 0.6621, 0.7133], ["Ti", 0.8913, 0.4532, 0.5273], ["O", 0.123, 0.3868, 0.7923], ["N", 0.6907, 0.0248, 0.7884], ["Ti", 0.1836, 0.1275, 0.9174], ["Ti", 0.0954, 0.0407, 0.8301], ["O", 0.1319, 0.0354, 0.7114], ["O", 0.2294, 0.1418, 0.8447], ["O", 0.9505, 0.2303, 0.6611], ["O", 0.7663, 0.3853, 0.8045], ["O", 0.8919, 0.8079, 0.5909], ["O", 0.9253, 0.3029, 0.7391], ["O", 0.9443, 0.0814, 0.5857], ["O", 0.8793, 0.3851, 0.9766], ["Ti", 0.4106, 0.1649, 0.822], ["Ti", 0.0118, 0.9334, 0.5904], ["O", 0.1461, 0.5849, 0.4626], ["O", 0.5133, 0.6118, 0.5754], ["Ti", 0.1916, 0.338, 0.8456], ["Sc", 0.8468, 0.5873, 0.6348], ["Ti", 0.5267, 0.6308, 0.6376], ["O", 0.6403, 0.8934, 0.5661], ["O", 0.3787, 0.9109, 0.5573], ["Ti", 0.9308, 0.368, 0.9197], ["O", 0.9441, 0.2965, 0.5531], ["Sc", 0.9469, 0.3135, 0.8037], ["Ti", 0.0375, 0.1623, 0.7214], ["O", 0.5165, 0.9521, 0.9045], ["O", 0.0263, 0.5718, 0.6202], ["Ti", 0.3443, 0.423, 0.9167], ["O", 0.4114, 0.0153, 0.8], ["O", 0.619, 0.1103, 0.4429], ["N", 0.6735, 0.701, 0.6317], ["O", 0.2748, 0.2741, 0.9057], ["Ti", 0.6663, 0.2493, 0.538], ["O", 0.7706, 0.3583, 0.8968], ["O", 0.0682, 0.4936, 0.5467], ["O", 0.2719, 0.8329, 0.6823], ["O", 0.0875, 0.7071, 0.963], ["O", 0.4843, 0.736, 0.9496], ["Ti", 0.7346, 0.8472, 0.6118], ["Ti", 0.3894, 0.8636, 0.9242], ["O", 0.2849, 0.0094, 0.9188], ["Ti", 0.4994, 0.6872, 0.7507], ["O", 0.3852, 0.3697, 0.981], ["Ti", 0.2294, 0.8288, 0.5472], ["Ti", 0.889, 0.9059, 0.6917], ["O", 0.6832, 0.2873, 0.6938], ["Ti", 0.8536, 0.0182, 0.7817], ["O", 0.2157, 0.3667, 0.6279], ["O", 0.7548, 0.0301, 0.933], ["O", 0.2711, 0.1109, 0.6502], ["O", 0.0035, 0.0752, 0.4774], ["Ti", 0.1763, 0.519, 0.6021], ["Ti", 0.8901, 0.2289, 0.605], ["Sc", 0.9966, 0.6804, 0.5508], ["O", 0.0336, 0.306, 0.8631], ["O", 0.9803, 0.7673, 0.8833], ["O", 0.4562, 0.6712, 0.6938], ["O", 0.1653, 0.2837, 0.7103], ["O", 0.8613, 0.5109, 0.6969], ["Ti", 0.5158, 0.9695, 0.5362], ["O", 0.8502, 0.1652, 0.817], ["Ti", 0.844, 0.3472, 0.6907]]}, "definitions": "The barrier for holes is the channel's valence edge less the insulator's, and that for electrons is the insulator's conduction edge less the channel's. By our own rule, the glass's valence edge passes over one filled level for every 20 anions, which in oxides usually puts it 0.2 to 0.7 eV under the highest, and with nitrogen can put it further. Its conduction edge passes over up to as many empty levels that are spread over fewer than ten atoms.", "notes_on_the_results": {"why_null": "Most of this design's stacks have no gap, so charge can cross their interfaces and pin the line-up. The mean barriers are left null, as are those of each stack with no gap."}, "run_times": ["r²SCAN and HSE06 on the channel's crystal in our DFT code (8 atoms): 120 s on 16 vCPUs (Intel Xeon).", "melt, quench and vibrations of the glass with PET-MAD, 6 runs (112 atoms): 1,209 to 1,561 s each on 4 vCPUs (Intel Xeon).", "r²SCAN relaxation of the glass in our DFT code, 6 runs (112 atoms): 250 to 831 s each on 16 vCPUs (AMD EPYC, Intel Xeon).", "levels of the glass in our DFT code, once with HSE06 and twice with dielectric-dependent PBE0, 6 runs (112 atoms): 545 to 1,407 s each on 16 vCPUs (AMD EPYC, Intel Xeon).", "melt and quench of the insulator on the channel with PET-MAD, 10 runs (227 atoms): 478 to 1,334 s each on 16 vCPUs (AMD EPYC, Intel Xeon).", "r²SCAN relaxation of the stack in our DFT code, 10 runs (227 atoms): 184 to 626 s each on 16 vCPUs (AMD EPYC, Intel Xeon)."]}